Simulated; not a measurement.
{"formula": "ScCo4Al3", "space_group": "P4/mmm", "property": "magnetic ground state among collinear orders", "method": {"name": "r²SCAN", "program": "dft", "known_error": "On metals of V to Ni other than oxides and halides in our tests, it told rightly whether a magnet has a net moment or is an antiferromagnet in 82 of 96, made strong magnets' net moments 14% too large on average, and gave moments to 13 of 22 that have no magnetic order. Its competing phases and elements may have used any of our builds. Put on one zero, their energies agreed within 0.13 meV per atom in nine of ten, but about one magnetic run in fifty ended in another state."}, "notes": ["The moments are spins alone, and a site's is that within a sphere whose radius is about 0.4 of its atom's shortest bond.", "r²SCAN puts the magnetic metals Cr, Fe and Co too low in energy beside many of their compounds, so one that has been made can seem unstable, most of all where that element is among its competing phases.", "Plain r²SCAN's moments in the antiferromagnetic metals that we tested were about right where the measured ones are large, but 1 to 2 μB too high where those are about 2 μB or less. Plain r²SCAN also gives moments, small or large, to many metals that have no magnetic order."], "caution": "Some of these results are doubtful; see the notes after them.", "values": {"magnetic_order": "antiferromagnetic", "kind_of_order_is_decided_in_this_method": true, "net_moment_μB_per_formula_unit": 0.0, "site_moments_μB": {"Co": [0.75, -0.75]}, "list_of_orders": [{"order": "the ground state's order (spins opposed in all of the Co–Co pairs at 2.77 Å, half at 2.88 Å and none at 3.07 Å)", "energy_meV_per_magnetic_atom": -13.8}, {"order": "spins opposed in all of the Co–Co pairs at 2.77 Å, none at 2.88 Å and all at 3.07 Å (0.6 μB on Co)", "energy_meV_per_magnetic_atom": -11.9}, {"order": "spins opposed in all of the Co–Co pairs at 2.77 Å, half at 2.88 Å and all at 3.07 Å (0.6 μB on Co)", "energy_meV_per_magnetic_atom": -9.2}, {"order": "spins opposed in none of the Co–Co pairs at 2.77 Å, all at 2.88 Å and none at 3.07 Å (0.5 μB on Co)", "energy_meV_per_magnetic_atom": -9.1}, {"order": "parallel spins (0.2 μB on Co)", "energy_meV_per_magnetic_atom": 0}]}, "structure": {"cell": {"a": 4.126, "c": 5.802}, "sites": [["Sc", "1a", 0, 0, 0], ["Co", "4i", 0, 0.5, 0.2636], ["Al", "1b", 0, 0, 0.5], ["Al", "1c", 0.5, 0.5, 0], ["Al", "1d", 0.5, 0.5, 0.5]], "relaxed_in": "r²SCAN", "starting_structure": "a calculated one from the Alexandria database"}, "ground_state": {"method": "r²SCAN", "program": "dft", "energy_above_hull_meV_per_atom": 16}, "notes_on_the_results": {"notes": ["By their coarse meshes of k-points, the list's energies can be several meV off.", "Spins are opposed in all of the Co–Co pairs at 2.74 Å and in half at 2.92 Å. The spins form (111) layers 1.4 Å apart, two up and two down.", "This is the lowest state found from 15 collinear starts. The list's distances and energies, per Co, are from rougher runs with fewer k-points, on the structure relaxed from parallel spins. With the two compared states relaxed and with the full k-points, this state lies 25 meV per Co below parallel spins. The list leaves out further states, from −8.3 up.", "In its magnetic order, a distortion strains the crystal by up to 1.3%, which is averaged out in the structure that is given."]}}